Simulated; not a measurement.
{"title": "HCl breaking the Si–Si back bond of (*Ge)(*GeH)(*Si)SiH, on Si₀.₅Ge₀.₅(100)-(2×1), with one H on each dimer atom, at site 2", "sort": "cleavage of a back bond", "process": "chemical etching, by neutral molecules or atoms in a vacuum, with no ions, light or solvent", "equation": "(*Ge)(*GeH)(*Si)SiH + HCl(g) → (*Ge)(*GeH)SiHCl + *SiH", "notation": "A star marks an atom that is bound to the rest of the solid, a dot a dangling bond, and (g) one molecule or atom in the gas.", "surface": "Si₀.₅Ge₀.₅(100)-(2×1), with one H on each dimer atom.", "molecules": ["HCl, hydrogen chloride"], "series": [{"series": "A molecule breaks one of a surface atom's bonds (the proton's relay: none; the surface: Si₀.₅Ge₀.₅(100)-(2×1), with one H on each dimer atom; the site: 2; the bond: to *Si (a back bond); the atom's end groups: H; the atom's bonds to the solid: 3)", "what_changes": "the etchant", "here": "HCl"}, {"series": "A molecule breaks one of a surface atom's bonds (the etchant: HCl; the proton's relay: none; the surface: Si₀.₅Ge₀.₅(100)-(2×1), with one H on each dimer atom; the site: 2; the atom's end groups: H; the atom's bonds to the solid: 3; the kind of bond: one to the solid)", "what_changes": "the bond", "here": "to *Si (a back bond)"}, {"series": "A molecule breaks one of a surface atom's bonds (the etchant: HCl; the proton's relay: none; the atom's end groups: H; the atom's bonds to the solid: 3; the kind of bond: one to the solid)", "what_changes": "the surface and its site, and where an atom has unlike bonds the one that breaks", "here": "Si₀.₅Ge₀.₅(100)-(2×1), with one H on each dimer atom; site 2; (*Ge)(*GeH)(*Si)SiH; bond to *Si (a back bond)"}], "method": {"slab": "The slab was cut from the bulk crystal, with 7 atomic layers and an H-capped back. The lowest 2 layers and their H are held. For this record DFT relaxed all but the 32 held atoms of the slab's 80 (Ge₂₈Si₂₈H₂₄), in a periodic cell of 11.07 by 11.07 Å at 90° (1.22 nm²) that is 25 Å high. The cell's sides and the held atoms' places were set beforehand, with our DFT code, another plane-wave PAW code.", "dft": "Plane-wave PAW DFT in VASP 6.6.1, with a cutoff of 500 eV, a 2×2 mesh of k-points shifted from Γ by 0.5 and 0.5 of a step, Gaussian smearing of 0.01 eV and a dipole correction. Each gas is one molecule in a box, at the same cutoff. The PAW datasets are VASP's Cl_h, Ge_GW, H_GW and Si, whose projectors are applied in real space on slabs. Structures were converged on r²SCAN+rVV10's own forces, to 0.03 eV/Å unless a doubt says otherwise, by our optimiser, in which a learned potential only chooses the next point. A few later relaxations took BFGS steps instead. Each energy is then a single point from a fresh start, with its total moment held at a whole number. Where a closed shell on a slab had orbitals that polarise easily, or a narrow gap, a start with opposed moments was tried too, and a triplet if that won, if the gap was narrow or, in r²SCAN+rVV10, if one atom had filled and empty levels close together. A molecule with a small gap was tried at other total moments. Other methods began from r²SCAN+rVV10's moments, and on a slab kept an open shell's total. The lowest state is given, and that search can miss a lower one. The values in HSE06-D3(BJ), rev-vdW-DF2 and RPBE are such single points on r²SCAN+rVV10's structures, and not those methods' own minima or saddles. RPBE has no dispersion term, so can put a state that dispersion binds, as it does a large adsorbed molecule, far too high. Short launches in RPBE start each run, seed its spins, and print the charges of r²SCAN+rVV10's orbitals, which they then hold still. Their energies and forces, of which VASP can warn, aren't used. HSE06's exact exchange is on VASP's coarser grid (PRECFOCK = Fast), which by an estimate puts about 1% of such cases off by 0.02 to 0.05 eV, or over 10% of a small value.", "search": "Paths were searched with the potential PET-MAD (PET-MAD-S 1.6, learned from r²SCAN without spin), with D3(BJ) added. From 1 choice of reacting atoms it relaxed 285 poses with the bonds half made, tried to climb from 6 of them to saddles, and drove the bonds from 78 other starts, and found 1 path. One of the lowest paths was then tried in DFT. A path, or another reaction altogether, may exist. Beside those counts, a second search from 22 new starts, with another learned potential, offered DFT no further path.", "zero_point_terms": "They are harmonic, from the vibrations of 12 atoms at and around the reacting bonds, with all the others held. DFT's are from central differences of 0.03 Å, which soften the turning of an X–H, so that a free H₂'s or HF's reads up to about 200i cm⁻¹. "}, "known_errors": ["Where 17 saddles from the same search were set against experiments, mostly for small molecules on silicon and metals, r²SCAN+rVV10's energy from the gas was off by 0.38 eV on average (70% of their mean size), and too low in 16. Against seven measured activation energies of eliminations from silanes, halodisilanes and germanes in the gas, r²SCAN+rVV10 with zero-point terms was off by 0.18 eV on average (8%), and missed our mark on the changes between like reactions (0.28 eV off, or about 100% of their mean size). On those molecules ωB97M-V (7%) and CCSD(T) (5%) met our marks. The highest step of one atom's removal didn't predict the measured activation energies of eight whole etches of Si and SiO₂, and missed our mark. Three of those, all by halogens or their atoms, had a stage for which no path to a stable product was found, and the other five were off by 0.8 eV on average (about 80%). These checks, and any counts of repeated searches, are from calculations in our DFT code, another code. The quickest 26 of 28 steps that were searched afresh in both codes had the same sort of outcome, though in one a search found only a part of the path. Their r²SCAN+rVV10 barriers and other energies differed by a mean 0.018 eV (under 2%), and by at most 0.05 eV but for two reaction energies (0.13 and 0.28 eV), whose searches probably found different products. The other 2 weren't compared.", "In a random 44 steps with a whole barrier, a harder search from another seed moved that by a mean 0.04 eV (3%), and lowered no highest saddle by over 0.05 eV, but in two it found only a barrier 0.3 or 0.5 eV (5 or 48%) higher. Of eight with a partial or stray path, it lowered one by 1.05 eV (75% of those barriers' mean). Of 11 with no barrier, it gave a saddle in one. ", "Energies are electronic ones, extrapolated to no smearing, with no zero-point, thermal or entropy terms and no spin–orbit coupling. They hold for this slab and coverage, and the slab's size wasn't varied for this case."], "doubts": ["The alloy is one random arrangement, with each layer half Ge and every dimer Si–Ge, whereas Ge gathers at a real face."], "reacting_bonds": {"mechanism_searched": "The reacting Si atom gains Cl, and the Si atom from which it parts gains H.", "where_the_product's_search_began": "directly", "bonds_to_form": ["Si49–Cl81", "Si42–H82"], "bonds_to_break": ["Cl81–H82", "Si49–Si42"]}, "outcome": "No path for this step was found, so the barrier is unknown. The search ended thus: “It reacted in another way first.” The product is the lowest that a separate search with the potential found, relaxed by DFT. That was the first search's, and a lower one was then found.", "values": [{"quantity": "barrier", "definition": "No path was found.", "eV": null}, {"quantity": "adsorption energy", "definition": "The energy of the adsorbed complex less that of the reactants apart. It's negative where the gas binds, before it reacts. Only places near the reacting sites were searched.", "eV": {"r²SCAN+rVV10": -0.18, "HSE06-D3(BJ)": -0.23, "rev-vdW-DF2": -0.18, "RPBE": 0.12}, "agreement": "The slab's 3 methods with dispersion agree on the sign, and span 0.05 eV, or 28% of r²SCAN+rVV10's value. RPBE, without dispersion, has the opposite sign to r²SCAN+rVV10.", "zero_point_term_to_add_eV": {"r²SCAN+rVV10": 0.03}}, {"quantity": "reaction energy", "definition": "The energy of the surface after the step less that of the reactants apart. It's negative where the step releases energy.", "eV": {"r²SCAN+rVV10": -0.34, "HSE06-D3(BJ)": -0.3, "rev-vdW-DF2": -0.32, "RPBE": 0.09}, "agreement": "The slab's 3 methods with dispersion agree on the sign, and span 0.04 eV, or 12% of r²SCAN+rVV10's value. RPBE, without dispersion, has the opposite sign to r²SCAN+rVV10.", "zero_point_term_to_add_eV": {"r²SCAN+rVV10": 0.07}}, {"quantity": "reaction energy to the lowest product found", "definition": "The same equation's energy, to the lowest product found, which was built from another form of it by exchanging the places of unlike groups on one or two atoms, and relaxed by DFT. No path to that product was calculated. This case's series take this value. Its route or site: directly. In it Si42 is bonded to H82, Si37, Si34 and Ge50; Si49 is bonded to H73, Cl81, Ge52 and Ge41; Cl81 is bonded to Si49; H82 is bonded to Si42.", "eV": {"r²SCAN+rVV10": -0.41, "HSE06-D3(BJ)": -0.36, "rev-vdW-DF2": -0.4, "RPBE": 0.03}, "agreement": "The slab's 3 methods with dispersion agree on the sign, and span 0.05 eV, or 12% of r²SCAN+rVV10's value."}], "states": {"about": "All of these are r²SCAN+rVV10's, unless a key names another method. An atom's number is its place in the cell, and a bonded neighbour is any atom within about 1.3 times the sum of the covalent radii, which at a saddle can be a mere contact. Energies count from the surface before the step, with any arriving gas far away. Stiff vibrations are the harmonic ones above 1300 cm⁻¹, of the atoms around the reacting bonds alone. A slab's gap and edges are those of the whole thin slab at its k-points, surface states and underside included, so they aren't the material's own. Those points omit Γ, so they can overstate even the slab's gap, and serve only to compare states. Where a molecule has no bound empty level, its LUMO is a state of its box. The dipole is the whole cell's, and is positive where its positive end is on top. Bader's charges are left out where their basins were doubtful, and on a slab with covalent bonds between like atoms, where their signs can mislead. Hirshfeld's are on another scale, and are usually several times smaller. ", "in_order": [{"state": "the surface before the step", "is": "a minimum", "lengths_Å": {"Si49–Si42": 2.36}, "stiff_vibrations_per_cm": [2078, 2085, 2156], "bonded_neighbours_Å": {"Si42": "Si37 2.36, Si49 2.36, Si34 2.39, Ge50 2.41", "Si49": "H73 1.49, Si42 2.36, Ge41 2.40, Ge52 2.45"}, "hirshfeld_charges_e": {"Si42": 0.0, "Si49": 0.08}, "gap_eV": {"r²SCAN+rVV10": 1.68, "HSE06-D3(BJ)": 2.07}, "band_edges_from_the_vacuum_eV": {"r²SCAN+rVV10": {"highest_filled": -5.06, "lowest_empty": -3.38}, "HSE06-D3(BJ)": {"highest_filled": -5.27, "lowest_empty": -3.2}}, "dipole_e_Å": 0.01}, {"state": "the arriving gas", "is": "a molecule of HCl", "lengths_Å": {"Cl81–H82": 1.28}, "stiff_vibrations_per_cm": [2979], "bonded_neighbours_Å": {"Cl81": "H82 1.28", "H82": "Cl81 1.28"}, "hirshfeld_charges_e": {"Cl81": -0.11, "H82": 0.11}, "homo_lumo_gap_eV": {"r²SCAN+rVV10": 7.79, "HSE06-D3(BJ)": 8.3}}, {"state": "the adsorbed complex", "is": "a minimum off the path, the lowest that was found with the gas whole, which may lie at another site", "energy_eV": -0.18, "lengths_Å": {"Cl81–H82": 1.29, "H82–H78": 1.78, "H82–Ge54": 2.94}, "stiff_vibrations_per_cm": [2080, 2104, 2183, 2754], "bonded_neighbours_Å": {"Ge54": "H78 1.56, Si43 2.40, Si55 2.46, Ge46 2.44", "H78": "Ge54 1.56", "Cl81": "H82 1.29", "H82": "Cl81 1.29"}, "hirshfeld_charges_e": {"Ge54": 0.06, "H78": -0.06, "Cl81": -0.07, "H82": 0.08}, "gap_eV": {"r²SCAN+rVV10": 1.68, "HSE06-D3(BJ)": 2.07}, "dipole_e_Å": -0.1}, {"state": "the surface after the step", "is": "a minimum", "energy_eV": -0.34, "lengths_Å": {"Si49–Cl81": 2.07, "Si42–H82": 1.49, "Cl81–H82": 2.67, "Si49–Si42": 3.73}, "stiff_vibrations_per_cm": [2070, 2107, 2134, 2182], "bonded_neighbours_Å": {"Si42": "H82 1.49, Si37 2.34, Si34 2.35, Ge50 2.40", "Si49": "H73 1.49, Cl81 2.07, Ge52 2.42, Ge41 2.44", "Cl81": "Si49 2.07", "H82": "Si42 1.49"}, "hirshfeld_charges_e": {"Si42": 0.05, "Si49": 0.17, "Cl81": -0.09, "H82": -0.09}, "gap_eV": {"r²SCAN+rVV10": 1.77, "HSE06-D3(BJ)": 2.17}, "band_edges_from_the_vacuum_eV": {"r²SCAN+rVV10": {"highest_filled": -5.26, "lowest_empty": -3.5}, "HSE06-D3(BJ)": {"highest_filled": -5.48, "lowest_empty": -3.31}}, "dipole_e_Å": -0.13}]}, "structures": {"about": "Positions in Å of the reacting groups and the atoms that hold them, with the vacuum along +z. The minima and saddles are r²SCAN+rVV10's. The slab is periodic in its plane, so two bonded atoms may be printed a cell apart.", "the surface before the step": "Si34 5.54 8.31 12.65; Si37 8.28 5.54 12.37; Ge41 4.22 4.08 13.96; Si42 6.99 6.84 13.86; Si49 6.06 5.08 15.13; Ge50 8.80 7.78 15.14; Ge52 7.78 3.33 15.17; H73 5.72 5.50 16.52", "the surface after the step": "Si34 5.53 8.38 12.57; Si37 8.26 5.54 12.36; Ge41 4.22 4.01 14.10; Si42 7.01 6.97 13.73; Si49 5.83 4.20 15.93; Ge50 8.77 7.80 15.13; Ge52 7.90 3.13 15.26; H73 5.32 3.17 16.88; Cl81 5.93 5.87 17.14; H82 6.11 6.07 14.49"}, "run_times": ["search for the step's paths with the learned potential PET-MAD and D3(BJ), 2 runs (82 atoms): 3,368 to 7,125 s each on 16 vCPUs (AMD EPYC).", "starts for a second search with the learned potential PET-MAD and D3(BJ), 2 runs (82 atoms): 116 to 241 s each on 8 vCPUs (AMD EPYC, Intel Xeon).", "searches for saddles and their ends with a learned potential, and not DFT, 2 runs (82 atoms): 32 to 69 s each on one shared H100.", "search for the lowest product with the learned potential PET-MAD and D3(BJ) (82 atoms): 105 s on 16 vCPUs (Intel Xeon).", "r²SCAN+rVV10 relaxation in VASP, with the learned potential PET-MAD choosing the steps, 4 runs (80 to 82 atoms): 448 to 531 s each on 32 vCPUs (AMD EPYC, Intel Xeon).", "r²SCAN+rVV10 single point in VASP, after a rough start in RPBE, 5 runs (80 to 82 atoms): 246 to 338 s each on 32 vCPUs (AMD EPYC).", "r²SCAN+rVV10 relaxation of a molecule in VASP, with the learned potential PET-MAD choosing the steps (2 atoms): 57 s on 8 vCPUs (AMD EPYC).", "r²SCAN+rVV10 single point of a molecule in VASP, after a rough start in RPBE (2 atoms): 91 s on 8 vCPUs (AMD EPYC).", "r²SCAN+rVV10 relaxation in VASP, by BFGS steps (82 atoms): 779 s on 32 vCPUs (AMD EPYC).", "rev-vdW-DF2 single point in VASP, after a rough start in RPBE, 4 runs (80 to 82 atoms): 189 to 415 s each on 16 vCPUs (AMD EPYC, Intel Xeon).", "RPBE single point in VASP, after a rough start in RPBE, 4 runs (80 to 82 atoms): 159 to 279 s each on 16 vCPUs (AMD EPYC).", "HSE06-D3(BJ) single point in VASP, after a rough start in RPBE, 4 runs (80 to 82 atoms): 860 to 1,700 s each on 32 vCPUs (AMD EPYC).", "rev-vdW-DF2 single point of a molecule in VASP, after a rough start in RPBE (2 atoms): 48 s on 8 vCPUs (AMD EPYC).", "RPBE single point of a molecule in VASP, after a rough start in RPBE (2 atoms): 26 s on 8 vCPUs (AMD EPYC).", "HSE06-D3(BJ) single point of a molecule in VASP, after a rough start in RPBE (2 atoms): 37 s on 8 vCPUs (AMD EPYC).", "r²SCAN+rVV10 force constants by finite differences in VASP, 3 runs (80 to 82 atoms): 4,091 to 8,570 s each on 32 vCPUs (AMD EPYC, Intel Xeon).", "r²SCAN+rVV10 force constants by finite differences in VASP (2 atoms): 359 s on 8 vCPUs (AMD EPYC).", "r²SCAN+rVV10 search for saddles and their ends in VASP, with the learned potential PET-MAD choosing the steps (82 atoms): 8,180 s on 32 vCPUs (Intel Xeon)."]}